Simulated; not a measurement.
{"formula": "Cr5S8", "space_group": "C2/m", "property": "surface energy and work function", "of": {"face": "(1 1 -1)", "termination": "S, with S at 0.10 Å and Cr at 0.22 Å beneath it as cut"}, "method": {"name": "r²SCAN on a slab", "program": "dft", "known_error": "In our r²SCAN tests on four faces of Fe and Ni, work functions were 0.25 to 1.0 eV too low, and Fe's mean surface energy matched measurement; other magnets' are untested."}, "notes": ["The slab was started in the crystal's magnetic order, and no other was tried at the face.", "The surface stress is rough: in our test on one face of a metal, it went from 0.8 to 1.9 N/m with the mesh and the thickness.", "The moments are sizes, for each element's outermost atoms, however deep those lie. Each is within a sphere whose radius is about 0.4 of its atom's shortest bond, so a change in that bond at the face changes the value by that alone.", "The cut breaks 9.2 Cr–S (2.39 to 2.45 Å) bonds per nm², for the two new faces together.", "The slab is bare and stoichiometric. A learned potential (PET-OMat) chose its cut and starting positions, from which r²SCAN relaxed it. A reconstruction may have been missed, and no other thickness was tried.", "The remaining notes are on the crystal's structure and ground state.", "Without a U, r²SCAN can turn an insulating sulfide or selenide with moments into a metal, as r²SCAN did GaV₄S₈ in our tests, though most such metals had no gap in HSE06 either.", "r²SCAN can give a metal moments that are too large, or that the real one lacks, and can choose the wrong order.", "r²SCAN's large moments on Cr made several metals' volumes over 5% too large in our tests."], "caution": "The crystal's structure or ground state is in some doubt; see the notes after the results.", "values": {"surface_energy_J_per_m2": 0.54, "work_function_eV": 5.65, "tensile_surface_stress_averaged_over_directions_N_per_m": 0.9, "outer_atoms_move_out_from_slab_middle_A": {"S": 0.03}, "moment_within_spheres_of_topmost_atoms_μB": {"Cr": 2.53}, "their_moment_within_spheres_in_the_crystal_μB": {"Cr": 2.6}}, "structure": {"cell": {"a": 10.976, "b": 6.868, "c": 8.033, "beta": 131.8}, "sites": [["Cr", "2a", 0, 0, 0], ["Cr", "4h", 0, 0.2725, 0.5], ["Cr", "4i", 0.2662, 0, 0.0059], ["S", "4i", 0.0207, 0, 0.3224], ["S", "4i", 0.4581, 0, 0.6722], ["S", "8j", 0.213, 0.2389, 0.1702]], "relaxed_in": "r²SCAN", "starting_structure": "a calculated one from the Materials Project", "slab": {"atoms": 26, "thickness_A": 10.4, "surface_cell": {"a": 6.47, "b": 6.9, "gamma": 104.3}}}, "ground_state": {"method": "r²SCAN", "program": "dft", "energy_above_hull_meV_per_atom": 29, "magnetic_order": "ferrimagnetic", "kind_of_order_is_decided_in_this_method": false}, "notes_on_the_results": {"notes": ["The remaining notes are on the crystal's structure and ground state.", "Learned potentials relaxed some other structures of this formula and put them higher, and DFT didn't calculate them, so one may still be lower.", "The magnetic order is undecided, since the lowest states are too close to rank with confidence.", "Against the structure on which the magnetic orders were first compared, the lowest one's relaxation strains the crystal by up to 1.8% and shifts atoms by up to 0.06 Å."]}, "run_times": {"this_property": ["The learned potential PET-OMat, first guess at the structure, which DFT may not use (13 atoms): 12 s on 4 vCPUs (AMD EPYC).", "The learned potential PET-OMat, screening and relaxations of candidate slabs, 3 runs (at most 96 atoms): from 81 s (1 face) to 3.8 min (14 faces) on 16 vCPUs (AMD EPYC), summing to 6.7 min.", "r²SCAN relaxation in a fixed cell, 4 runs (spin-polarised, cell with vacuum): from 62 s (26 atoms, 36 k-points, 6 steps) to 3.6 min (52 atoms, 24 k-points, 7 steps) on 16 vCPUs (AMD EPYC), summing to 7.0 min.", "r²SCAN single point, 8 runs (spin-polarised): from 39 s (13 atoms, 768 k-points) to 2.4 min (26 atoms, 480 k-points) on 16 vCPUs (AMD EPYC), summing to 11 min.", "Together these used 6.6 vCPU-hours.", "These runs were for 4 cuts of its faces together."]}}